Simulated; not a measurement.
{"formula": "Yb3Si5", "space_group": "P-62m", "property": "electric field gradients and quadrupole couplings", "method": {"name": "r²SCAN", "program": "dft", "known_error": "In our tests on 74 crystals, 83 quadrupole couplings of various elements lay typically 10% from the measured ones, and within 25% four times in five, though small ones can be far off."}, "notes": ["The gradients are for atoms at rest. Vzz is the tensor's principal value of largest size. A site's number counts its element's sites in the structure's order.", "Spin–orbit coupling is left out, which can move the gradients at and beside Yb. In our tests it moved some heavy elements' by next to nothing, and Bi's in Bi₂Se₃ by over half.", "The remaining notes are on the crystal's structure and ground state.", "r²SCAN binds trivalent Yb too weakly, by about 0.6 eV for each Yb atom beyond its usual error, and divalent YbCl₂ by 0.4, in our tests against measurement. It also puts Yb's filled 4f levels too high, which narrows the gap of a compound of divalent Yb or closes it."], "caution": "The crystal's structure or ground state is in some doubt; see the notes after the results.", "values": {"sites": {"Yb": {"Vzz_1e21_V_per_m2": null}, "Si1": {"Vzz_1e21_V_per_m2": -1.92, "asymmetry": 0.0, "Vzz_axis": "along c"}, "Si2": {"Vzz_1e21_V_per_m2": -3.04, "asymmetry": 0.08, "Vzz_axis": "along c"}}}, "structure": {"cell": {"a": 6.658, "c": 4.12}, "sites": [["Yb", "3f", 0.3525, 0, 0], ["Si", "2d", "1/3", "2/3", 0.5], ["Si", "3g", 0.7112, 0, 0.5]], "relaxed_in": "r²SCAN", "starting_structure": "a calculated one from the Materials Project"}, "ground_state": {"method": "r²SCAN", "program": "dft", "energy_above_hull_meV_per_atom": 10, "magnetic_order": "none"}, "notes_on_the_results": {"notes": ["In 10²¹ V/m², Vzz comes out as −3.49 (asymmetry 0.78) at Yb. That isn't given as a value, since the f shell may be partly filled, and this calculation can't be relied on for which of its orbitals are filled.", "By Löwdin's projections, Si1's p orbital along the axis of Vzz holds 1.08 electrons, and the two across it 0.88 each on average; Si2's p orbital along the axis of Vzz holds 1.07 electrons, and the two across it 0.86 each on average. These counts move charge from anions to cations, so they compare only between sites with like neighbours, and to about 0.03 electron. In our tests such counts followed large changes of a gradient, but not always those of about 10%.", "The remaining notes are on the crystal's structure and ground state.", "Spin–orbit coupling takes the ground state's density of states at the Fermi level from 0.86 to 2.41 per eV per atom. So large a change may come from a sharp peak, and is then unreliable."]}, "run_times": {"this_property": ["r²SCAN single point with electric field gradients (8 atoms, 2,940 k-points): 25 s on 16 vCPUs (AMD EPYC).", "r²SCAN single point with electric field gradients (8 atoms, 1,600 k-points): 41 s on 4 vCPUs (AMD EPYC).", "r²SCAN single point (8 atoms, 768 k-points): 27 s on 4 vCPUs (AMD EPYC).", "Together these used 11 vCPU-minutes."]}}